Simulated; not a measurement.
{"formula": "KPuTeCl2", "space_group": "Cmcm", "property": "Bader charges", "method": {"name": "r²SCAN+rVV10, with Bader's analysis of the density", "program": "our DFT code", "known_error": "In our tests on over 100 crystals, our DFT code's and VASP's mean charges of an element differed by 0.01 e in the median, and by about 0.3 e at most, in perchlorates, where our DFT code's match a calculation with all the electrons."}, "notes": ["A Bader charge is not an oxidation state: in a salt it's usually smaller, and in an alloy it also counts how the atoms share the space.", "Our own script averages the atoms' charges, and gives any maximum of the density on a bond between two like atoms of a non-metal or metalloid to those atoms.", "Electrons between the atoms, as in an electride, count as an atom's unless the density has a maximum there.", "The values leave out spin–orbit coupling.", "The remaining notes are on the crystal's structure and ground state.", "A partly filled 5f shell has several states in r²SCAN, and a calculation can end in one that is up to 0.1 eV per atom above the lowest, with another gap and another ranking of the magnetic orders.", "DFT can miss strong correlation in the 5f bands of plutonium, so the real states at the Fermi level may be quite different.", "Without a U, r²SCAN+rVV10 can turn an insulating oxide or halide with moments into a metal.", "r²SCAN+rVV10 can give a metal moments that are too large, or that the real one lacks, and can choose the wrong order."], "caution": "The crystal's structure or ground state is in some doubt; see the notes after the results.", "values": {"mean_charges_e": {"K": 0.86, "Pu": 1.77, "Te": -1.11, "Cl": -0.76}, "mean_basin_volumes_Å3": {"K": 21.1, "Pu": 22.1, "Te": 47.1, "Cl": 34.3}}, "structure": {"cell": {"a": 4.454, "b": 16.567, "c": 8.815}, "sites": [["K", "4c", 0, 0.279, 0.25], ["Pu", "4a", 0, 0, 0], ["Te", "4c", 0, 0.5118, 0.25], ["Cl", "8f", 0, 0.1609, 0.5281]], "relaxed_in": "r²SCAN+rVV10", "starting_structure": "a calculated one from the Alexandria database"}, "ground_state": {"method": "r²SCAN+rVV10", "program": "our DFT code", "energy_above_hull_meV_per_atom": 60, "magnetic_order": "ferromagnetic", "kind_of_order_is_decided_in_this_method": false}, "notes_on_the_results": {"notes": ["The basins leave out 2% of the cell, where the density is under 0.001 electrons per bohr³.", "The remaining notes are on the crystal's structure and ground state.", "The ground state's moments on plutonium are the spins alone, without the orbital moments that spin–orbit coupling brings. The real moments on plutonium, and their order, may be quite different, or they may vanish.", "The magnetic order is undecided, since the lowest states are too close to rank with confidence.", "The magnetic order is in doubt, since the runs that ranked the orders may have filled the orbitals differently.", "Spin–orbit coupling takes the ground state's density of states at the Fermi level from 0.07 to 0.27 per eV per atom."]}, "run_times": {"this_property": ["Our DFT code, r²SCAN+rVV10 single point with Bader charges (10 atoms, 144 k-points, spin-polarised): 69 s on 16 vCPUs (Intel Xeon)."]}}